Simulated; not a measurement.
{"formula": "K3NaTl2Br6", "space_group": "C2/m", "property": "relaxed structure and formation energy", "method": {"name": "r²SCAN+rVV10", "program": "our DFT code"}, "notes": ["A learned potential took the relaxation's first steps, and DFT finished it. No distortion of lower symmetry was looked for, except any that an order of spins or orbitals brings, so the crystal may be unstable against one.", "The values with spin–orbit coupling rest on a further run, with no atom moved. All the others leave it out. In our tests on six compounds, our DFT code and VASP differed by 0.01 eV per atom on average in the coupling's effect on the formation energy.", "The hull is built from a list of measured and predicted phases of these elements, in the same method. Most of those were relaxed by a learned potential and then loosely by DFT, which in a few left the potential's cell as it was.", "Without spin–orbit coupling, which lowers free atoms of Tl, Pb, Bi and Po, the cohesive energy is too high.", "A label such as K1 counts that element's sites, in the structure's order.", "The formation energy is relative to bcc K, bcc Na, hcp Tl and solid Br₂.", "Our list of phases has no other structure of this formula, so none was compared.", "Without spin–orbit coupling, the gap in r²SCAN+rVV10 of a halide of Tl or Pb is typically about 10% too narrow.", "With spin–orbit coupling a gap in r²SCAN+rVV10 is usually too narrow, so it needn't be nearer the real one than the gap without."], "structure": {"cell": {"a": 7.974, "b": 13.785, "c": 7.865, "beta": 109.82}, "sites": [["K", "2a", 0, 0, 0], ["K", "4g", 0, 0.3268, 0], ["Na", "2d", 0, 0.5, 0.5], ["Tl", "4h", 0, 0.1644, 0.5], ["Br", "4i", 0.2705, 0, 0.7468], ["Br", "8j", 0.2375, 0.3432, 0.7437]], "relaxed_in": "r²SCAN+rVV10", "before_relaxation": {"source": "a calculated one from the Alexandria database", "space_group": "C2/m", "cell": {"a": 8.136, "b": 14.073, "c": 8.067, "beta": 109.72}, "sites": [["K", "2a", 0, 0, 0], ["K", "4g", 0, 0.329, 0], ["Na", "2d", 0, 0.5, 0.5], ["Tl", "4h", 0, 0.1653, 0.5], ["Br", "4i", 0.2688, 0, 0.7427], ["Br", "8j", 0.2389, 0.3427, 0.7448]]}}, "values": {"formation_energy_eV_per_atom": -1.582, "energy_above_hull_meV_per_atom": 26, "cohesive_energy_eV_per_atom": 3.04, "band_gap_eV": 3.85, "gap_is_direct": false, "least_direct_gap_eV": 3.91, "density_g_per_cm3": 4.2, "volume_Å3_per_atom": 33.89, "magnetic_order": "none", "formation_energy_with_spin_orbit_eV_per_atom": -1.552, "band_gap_with_spin_orbit_eV": 3.64, "least_direct_gap_with_spin_orbit_eV": 3.69, "dimensions_of_bonding": 3, "is_polar": false, "nearest_neighbours_Å": {"Na–Br": 3.08, "K–Br": 3.2, "Tl–Br": 3.27}, "neighbours": {"K1": "6 Br (4 at 3.20 and 2 at 3.40 Å) [KBr₆ octahedron, angles 85 to 95°]", "K2": "6 Br (2 at 3.21, 2 at 3.25 and 2 at 3.33 Å) [KBr₆ octahedron, angles 84 to 93°]", "Na": "6 Br (4 at 3.08 and 2 at 3.09 Å) [NaBr₆ octahedron]", "Tl": "6 Br (2 at 3.27, 2 at 3.28 and 2 at 3.30 Å) [TlBr₆ octahedron, angles 83 to 93°]", "Br1": "1 Na at 3.09 Å, 3 K (2 at 3.25 and 1 at 3.40 Å) and 2 Tl at 3.27 Å", "Br2": "1 Na at 3.08 Å, 3 K (1 at 3.20, 1 at 3.21 and 1 at 3.33 Å) and 2 Tl at 3.28 and 3.30 Å"}, "lowest_mixture_of_other_formulas": [{"formula": "KBr", "space_group": "Fm-3m", "share_of_atoms": 0.5, "formation_energy_eV_per_atom": -1.979, "structure_is_from": "the Materials Project"}, {"formula": "TlBr", "space_group": "Pm-3m", "share_of_atoms": 0.333, "formation_energy_eV_per_atom": -0.954, "structure_is_from": "the Materials Project"}, {"formula": "NaBr", "space_group": "Fm-3m", "share_of_atoms": 0.167, "formation_energy_eV_per_atom": -1.8, "structure_is_from": "the Materials Project"}], "energy_above_that_mixture_meV_per_atom": 26}, "notes_on_the_results": {"notes": ["Through its 6 Br, Na shares edges with 6 Tl. Through its 6 Br, Tl shares edges with 3 Na and 3 Tl. That count leaves out K.", "No moments survive from a start with parallel spins.", "The band gap is indirect, from the zone-boundary point k = (0.5, 0.5, 0) to the zone-boundary point k = (0, 0, 0.5). The least direct gap lies at the zone-boundary point k = (0, 0, 0.5). Here k is in the reciprocal axes of the conventional cell."], "on_the_method": {"known_error": "On compounds with a large volume per atom in our tests, it missed measured formation enthalpies by 0.06 eV per atom and volumes by 1.7% on average. Its competing phases and elements may have used any of our builds. Put on one zero, their energies agreed within 0.13 meV per atom in nine of ten, but about one magnetic run in fifty ended in another state."}}, "run_times": {"relaxation_and_ground_state": ["The learned potential PET-MAD, first guess at the structure, which DFT may not use (12 atoms): 9 s on 4 vCPUs (AMD EPYC).", "Our DFT code, r²SCAN+rVV10 single point, 2 runs (12 atoms, 3×3×3 k-mesh): 11 s and 22 s (spin-polarised) on 4 vCPUs (Intel Xeon).", "Our DFT code, r²SCAN+rVV10 relaxation, 2 runs (12 atoms): 6 s (3×3×3 k-mesh, 5 steps) and 18 s (96 k-points, 2 steps) on 16 vCPUs.", "Our DFT code, r²SCAN+rVV10 single point with band energies, 2 runs (12 atoms, 3×3×3 k-mesh): 10 s (bands at 81 k-points) and 13 s (bands at 55 k-points) on 16 vCPUs (Intel Xeon).", "Our DFT code, r²SCAN+rVV10+SOC single point with band energies, 2 runs (12 atoms, 3×3×3 k-mesh): 12 s (bands at 11 k-points) and 12 s (with a search for the band edges over many further k-points) on 16 vCPUs (Intel Xeon).", "Together these used 22 vCPU-minutes."]}}